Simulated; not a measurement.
{"formula": "SrAg2RuF8", "space_group": "P2/m", "property": "band gap", "method": {"name": "HSE06, without phonons or spin–orbit coupling", "program": "dft", "known_error": "In our one test on a magnet of a 4d or 5d metal HSE06's gap was about 2 eV wider than the measured one, and in 44 magnetic insulators of 3d metals it missed by 0.7 eV on average."}, "notes": ["Whether the gap is direct is judged in the zone of the magnetic cell, which is twice as large as the crystal's primitive cell and folds its bands.", "The remaining notes are on the crystal's structure and ground state.", "r²SCAN can choose the wrong magnetic order, or give one to a crystal that really has none."], "caution": "The crystal's structure or ground state is in some doubt; see the notes after the results.", "values": {"band_gap_eV": 2.26, "gap_type": "direct", "least_direct_gap_eV": 2.26}, "structure": {"cell": {"a": 4.287, "b": 7.45, "c": 5.586, "beta": 95.43}, "sites": [["Ag", "2i", 0, 0.2512, 0], ["Sr", "1g", 0.5, 0, 0.5], ["Ru", "1h", 0.5, 0.5, 0.5], ["F", "2m", -0.003, 0, 0.2575], ["F", "2n", 0.1254, 0.5, 0.2922], ["F", "4o", 0.3946, 0.2997, 0.7064]], "relaxed_in": "r²SCAN", "starting_structure": "a calculated one from the Alexandria database"}, "ground_state": {"method": "r²SCAN", "program": "dft", "energy_above_hull_meV_per_atom": 45, "band_gap_eV": 0.78, "magnetic_order": "antiferromagnetic"}, "notes_on_the_results": {"notes": ["The remaining notes are on the crystal's structure and ground state.", "The ground state leaves out spin–orbit coupling, which is strong on Ru, and can change or remove the moments, and with them the order and any gap."]}, "run_times": {"this_property": ["HSE06 single point with band energies (24 atoms, 24 k-points, bands at 6 k-points, spin-polarised): 2.0 min on 16 vCPUs (AMD EPYC)."]}}